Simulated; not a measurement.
{"formula": "Ba3CuPtO6", "space_group": "C2/c", "property": "refractive index and optical absorption", "method": {"name": "r²SCAN by independent particles, moved to HSE06's gap, without excitons, local fields, phonons or spin–orbit coupling", "program": "dft", "known_error": "We have no test on magnets, and in our tests on 54 other crystals with direct gaps over 1.2 eV, it missed the refractive index measured below the gap by 3% on average."}, "notes": ["Spin–orbit coupling, which is left out, narrows the band gap by an estimated 0.05 eV, and may move the onsets by as much.", "The onsets share the error of HSE06's gap. In our tests on nine magnetic oxides of copper, HSE06's gap was always wider than the measured one, by 1.4 eV on average.", "The remaining notes are on the crystal's structure and ground state.", "r²SCAN can choose the wrong magnetic order, or give one to a crystal that really has none."], "caution": "Some of these results are doubtful; see the notes after them.", "structure": {"cell": {"a": 9.676, "b": 10.235, "c": 6.987, "beta": 93.34}, "sites": [["Ba", "4e", 0, 0.1, 0.25], ["Ba", "8f", 0.1822, 0.4246, 0.3781], ["Cu", "4e", 0, 0.6967, 0.25], ["Pt", "4c", 0.25, 0.25, 0], ["O", "8f", 0.0586, 0.3301, 0.0255], ["O", "8f", 0.1495, 0.0791, 0.9257], ["O", "8f", 0.2041, 0.312, 0.7251]], "relaxed_in": "r²SCAN", "starting_structure": "a guess, made by putting other elements into another crystal's structure, and relaxing or resizing it with learned potentials"}, "values": {"refractive_index_at_long_wavelengths": 2.1, "electronic_permittivity": 4.4, "refractive_index_at_589_nm": 2.16, "refractive_index_at_589_nm_by_polarisation": {"along b": 2.1, "at 35° from c": 2.11, "at 38° from a": 2.26}, "birefringence_at_long_wavelengths": 0.13, "birefringence_at_589_nm": 0.16, "abbe_number": 23, "onset_of_direct_absorption_at_1_per_μm_eV": 3.26, "onset_above_band_gap_eV": 0.04, "onset_of_direct_absorption_at_10_per_μm_eV": 3.45, "direct_absorption_at_589_nm_per_μm": 0, "efficiency_of_an_ideal_solar_cell_0.5_μm_thick_by_direct_absorption_percent": 2.4}, "ground_state": {"method": "r²SCAN", "program": "dft", "energy_above_hull_meV_per_atom": 0, "magnetic_order": "antiferromagnetic"}, "notes_on_the_results": {"notes": ["Every transition is moved up by 1.86 eV, which makes the least direct gap 3.25 eV, as in HSE06. The band gap in HSE06 is 3.22 eV, and without phonons nothing is absorbed between the two.", "The transition across r²SCAN's least direct gap, at Γ, is weak: its Kane energy 2|p|²/m is 0.02 eV, as a mean over polarisations. No transition at that point up to 3.0 eV higher has a mean Kane energy of 1 eV.", "Some polarisation reaches 1 per μm at 3.25 eV, and at 3.41 eV all of them do, a spread of 0.16 eV. The first polarisation lies nearly perpendicular to the ab plane and the last at 40° from c, 49° apart.", "Up to 10 eV, the mean ε₂, smoothed, has peaks of 0.80 at 3.4 eV, 7.4 at 7.2 eV and 5.8 at 8.6 eV.", "The shift exceeds the gap that it corrects, so the strength of the absorption near the edge is uncertain. Where that absorption is strong, the index is uncertain too, even at long wavelengths. In a magnet one shift for all transitions is crude, and those within an ion's own shell, which colour many such crystals, are missing. If p, d or f levels of Pt form a band edge, spin–orbit coupling mixes them, which can brighten a weak or forbidden transition, though not one that parity forbids, and can shrink the spread between polarisations.", "The remaining notes are on the crystal's structure and ground state.", "Without a U, the gap in r²SCAN of a compound with moments on an open d shell can be several times too narrow."]}, "run_times": {"this_property": ["HSE06 single point with band energies (22 atoms, 3×3×3 k-mesh, bands at 6 k-points, spin-polarised): 2.5 min on 16 vCPUs (AMD EPYC).", "r²SCAN single point with independent-particle optics, 2 runs (22 atoms, 120 k-points, spin-polarised): 1.9 min (1 k-point for the optics, 70 empty bands) and 27 min (112 empty bands) on 16 vCPUs (AMD EPYC).", "Together these used 8.4 vCPU-hours."]}}